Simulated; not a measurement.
{"formula": "Sc6Ru5", "space_group": "Immm", "property": "electric field gradients and quadrupole couplings", "method": {"name": "r²SCAN", "program": "dft", "known_error": "In our tests on 74 crystals, 83 quadrupole couplings of various elements lay typically 10% from the measured ones, and within 25% four times in five, though small ones can be far off."}, "notes": ["The gradients are for atoms at rest. Vzz is the tensor's principal value of largest size. A coupling is the size of eQVzz/h, for the isotope's tabulated quadrupole moment Q (Stone, IAEA, INDC(NDS)-0833, 2021). A site's number counts its element's sites in the structure's order."], "caution": "Some of these results are doubtful; see the notes after them.", "structure": {"cell": {"a": 4.531, "b": 6.384, "c": 13.453}, "sites": [["Sc", "4g", 0, 0.2464, 0], ["Sc", "8l", 0, 0.2516, 0.3326], ["Ru", "2b", 0, 0.5, 0.5], ["Ru", "4i", 0, 0, 0.1644], ["Ru", "4j", 0.5, 0, 0.3312]], "relaxed_in": "r²SCAN", "starting_structure": "a calculated one from the Alexandria database"}, "values": {"sites": {"Sc1": {"Vzz_1e21_V_per_m2": 2.96, "asymmetry": 0.66, "Vzz_axis": "along a", "isotope": "45Sc", "quadrupole_coupling_size_MHz": 15.7, "highest_NQR_line_MHz": 3.22}, "Sc2": {"Vzz_1e21_V_per_m2": 2.66, "asymmetry": 0.15, "Vzz_axis": "towards a neighbouring Ru", "isotope": "45Sc", "quadrupole_coupling_size_MHz": 14.2, "highest_NQR_line_MHz": 3.03}, "Ru1": {"Vzz_1e21_V_per_m2": 12.2, "asymmetry": 0.12, "isotope": "101Ru", "quadrupole_coupling_size_MHz": 136, "highest_NQR_line_MHz": 40.6}, "Ru2": {"Vzz_1e21_V_per_m2": -1.97, "asymmetry": 0.51, "isotope": "101Ru", "quadrupole_coupling_size_MHz": 21.9, "highest_NQR_line_MHz": 6.27}, "Ru3": {"Vzz_1e21_V_per_m2": -6.07, "asymmetry": 0.38, "isotope": "101Ru", "quadrupole_coupling_size_MHz": 67.5, "highest_NQR_line_MHz": 19.7}}}, "ground_state": {"method": "r²SCAN", "program": "dft", "energy_above_hull_meV_per_atom": 67, "magnetic_order": "none"}, "notes_on_the_results": {"notes": ["At Ru1, Ru2 and Ru3, a coarser mesh of k-points may change the gradient by up to a quarter, or by 0.04 × 10²¹ V/m² where it is small."]}, "run_times": {"this_property": ["r²SCAN single point with electric field gradients (11 atoms, 960 k-points): 15 s on 16 vCPUs (AMD EPYC).", "r²SCAN single point with electric field gradients (11 atoms, 480 k-points): 34 s on 4 vCPUs (AMD EPYC).", "Together these used 6.3 vCPU-minutes."]}}